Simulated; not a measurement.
{"formula": "(NH4)2Cu3(PO3F)4", "space_group": "P2_1/c", "property": "magnetic ordering temperature, exchange couplings and magnons", "method": {"name": "r²SCAN+U+rVV10 (U = 3 eV on Cu) fit to collinear orders' energies, with a classical Monte Carlo", "program": "The DFT code and UppASD 6.0.2", "known_error": "Our tests had too few crystals with such spins to give its error."}, "notes": ["These values belong to the calculated collinear order, which may well not be the real one, and another order would have others.", "The couplings are from the energies of collinear orders, with the relaxed crystal held. 15 runs were made, in cells of up to 132 atoms. The k-meshes have 8 to 16 points.", "Without a U, this fit gave KCuF₃ five times its measured temperature, so with spins on Cu its temperatures may be far too high.", "The Curie–Weiss temperature is much rougher than an ordering temperature, and can have the wrong sign where couplings compete.", "A coupling's neighbours are the number of such pairs that an atom of its first site has, on average.", "With the same couplings, quantum spins S would have mean-field and Curie–Weiss temperatures (S + 1)/S times as large as these classical ones.", "With a U the couplings and magnons may still be too strong. Classical spins order too low, which can hide that in the temperature.", "An element's sites are numbered as they come in the structure.", "The remaining notes are on the crystal's structure and ground state.", "In our tests on ten oxides and oxychlorides of divalent Cu, the gap in r²SCAN with a U missed measured ones by 0.4 eV on average, and was from 1.0 too narrow to 0.4 too wide.", "r²SCAN+U+rVV10 can choose the wrong magnetic order, or give one to a crystal that really has none."], "caution": "Some of these results are doubtful; see the notes after them.", "values": {"neel_temperature_K": 3.9, "mean_field_temperature_K": 16, "curie_weiss_temperature_K": -14, "model_keeps_the_order": true, "magnon_bandwidth_meV": 7.7, "fastest_magnon_speed_km_per_s": 2.5, "mean_spins_with_what_they_induce_μB": {"Cu1": 1.0, "Cu2": 1.0}, "chief_couplings": [{"pair": "Cu1–Cu2", "distance_Å": 3.39, "neighbours": 2, "spins": "opposed", "J_meV": -2.25}, {"pair": "Cu1–Cu2", "distance_Å": 3.84, "neighbours": 2, "spins": "parallel", "J_meV": 0.02}, {"pair": "Cu1–Cu2", "distance_Å": 6.33, "neighbours": 2, "spins": "parallel", "J_meV": 0.15}, {"pair": "Cu2–Cu2", "distance_Å": 4.98, "neighbours": 2, "spins": "opposed", "J_meV": -0.57}, {"pair": "Cu2–Cu2", "distance_Å": 5.26, "neighbours": 2, "spins": "opposed", "J_meV": 0.01}]}, "structure": {"cell": {"a": 7.699, "b": 9.467, "c": 9.076, "beta": 95.07}, "sites": [["N", "4e", 0.3737, 0.0409, 0.3225], ["H", "4e", 0.2892, 0.1116, 0.3646], ["H", "4e", 0.3156, 0.0045, 0.2221], ["H", "4e", 0.3827, 0.5428, 0.8944], ["H", "4e", 0.4914, 0.0859, 0.3053], ["Cu", "2a", 0, 0, 0], ["Cu", "4e", 0.117, 0.6411, 0.1802], ["P", "4e", 0.1098, 0.1906, 0.6171], ["P", "4e", 0.3241, 0.678, 0.4804], ["O", "4e", 0.0336, 0.1622, 0.1465], ["O", "4e", 0.057, 0.0806, 0.7219], ["O", "4e", 0.0924, 0.1579, 0.4528], ["O", "4e", 0.2267, 0.565, 0.5595], ["O", "4e", 0.2751, 0.6722, 0.0209], ["O", "4e", 0.3275, 0.6563, 0.3155], ["F", "4e", 0.3131, 0.2087, 0.651], ["F", "4e", 0.4839, 0.1565, 0.952]], "relaxed_in": "r²SCAN+U+rVV10 (U = 3 eV on Cu)", "starting_structure": "a measured one from the Crystallography Open Database"}, "ground_state": {"method": "r²SCAN+U+rVV10", "program": "dft", "energy_above_hull_meV_per_atom": 0, "magnetic_order": "antiferromagnetic"}, "notes_on_the_results": {"notes": ["They are fitted to E = −Σ J e·e over pairs of unit vectors, so a positive J favours parallel spins. There are 8 couplings, out to 7.3 Å, which take in those of longer bonds. Of the couplings, 3 are too small to tell from none, and taken as none. The fit has no separate term for 2 bonds within that reach, the shortest at 6.56 Å, so their couplings are either missing or taken in by others. The fit misses the energies by 0.00 meV per spin, where those energies span 3.7 meV per spin.", "All of one atom's couplings add up to: Cu1 +4.84, Cu2 +3.54 meV. In such a sum each counts as positive where it favours this order. In the model, parallel spins lie 3.7 meV per spin above this order, with the structure held.", "In the model this order is stable against every small turn, so no spiral, canting or other order lies lower.", "In one direction its order has next to no stiffness, since its layers or chains are hardly coupled or since couplings cancel, and a lone layer or chain of such spins never quite orders. So the Monte Carlo's figure is only an estimate: the temperature at which the order spreads across the finite sample that was simulated, or across one of its layers. Whether and where the real crystal orders would depend on its anisotropy and on quantum fluctuations, which are left out.", "The magnons are from linear spin-wave theory without anisotropy. The long waves' speed in the slowest direction couldn't be settled.", "The remaining notes are on the crystal's structure and ground state.", "The lowest calculated mixture of competing phases rests on the fitted energy of Cu, with which that metal's compounds are usually off by 0.1 eV for each of its atoms, and seldom by over 0.3. Alloys and other metal-rich compounds of Cu are left out in r²SCAN+U+rVV10, and one of them might lower the mixture."]}, "run_times": {"this_property": ["r²SCAN+U+rVV10 single point, 15 runs (spin-polarised): from 20 s (66 atoms, 16 k-points) to 59 s (132 atoms, 8 k-points) on 16 vCPUs (AMD EPYC), summing to 8.7 min.", "UppASD, classical Heisenberg Monte Carlo temperature scan with the model's ground state and spin waves (6 spins and 20 couplings per cell, supercells of some thousands of spins): 27 s on 16 vCPUs (Intel Xeon).", "Together these used 2.4 vCPU-hours."]}}